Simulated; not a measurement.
{"formula": "Y6CoSn2", "space_group": "Imm2", "property": "relaxed structure and formation energy", "method": {"name": "r²SCAN", "program": "dft", "known_error": "On magnetic metals in our tests, it missed measured formation enthalpies by 0.08 eV per atom and volumes by 2% on average. Its competing phases and elements may have used any of our builds. Put on one zero, their energies agreed within 0.13 meV per atom in nine of ten, but about one magnetic run in fifty ended in another state."}, "notes": ["A learned potential took the relaxation's first steps, and DFT finished it. No distortion of lower symmetry was looked for, except any that an order of spins or orbitals brings, so the crystal may be unstable against one.", "The values with spin–orbit coupling rest on a further run, with no atom moved and the spins started along c. All the others leave it out.", "The hull is built from a list of measured and predicted phases of these elements, in the same method. Most of those were relaxed by a learned potential and then loosely by DFT, which in a few left the potential's cell as it was.", "In our tests the cohesive energies of 22 transition metals missed by 0.4 eV per atom on average, and a compound carries its elements' errors in proportion.", "The states at the Fermi level are averaged over about 0.1 eV.", "A label such as Y1 counts that element's sites, in the structure's order.", "The formation energy is relative to hcp Y (ferromagnetic in r²SCAN, unlike the real metal; the moments lower that metal by about 40 meV per Y atom), ferromagnetic fcc Co (lower in r²SCAN than its usual form) and grey Sn.", "Our list of phases has no other structure of this formula, so none was compared.", "r²SCAN puts the magnetic metals Cr, Fe and Co too low in energy beside many of their compounds, so one that has been made can seem unstable, most of all where that element is among its competing phases. In our tests, the formation energies of CoSb, Co₂P, Zr₂Co, HfCo₂, FeGe, FeSi and Cr₃Si lay about 0.1 to 0.2 eV per atom above measured ones, but those of Pt's alloys with Cr or Fe (CrPt₃, FePt, FePt₃ and Fe₃Pt) lay about as far below. r²SCAN puts grey tin, the reference for Sn, about 0.1 eV per atom too far below white tin, the metal (against the real difference in Mehl et al., arXiv:2010.07168). So a metal's formation energy can be about 0.1 eV too high for each Sn atom, as our fit to measured intermetallics also finds, with a wide scatter. That changes its energy above the hull only where elemental Sn is a competing phase.", "r²SCAN can give a metal moments that are too large, or that the real one lacks, and can choose the wrong order."], "caution": "Some of these results are doubtful; see the notes after them.", "values": {"formation_energy_eV_per_atom": -0.492, "energy_above_hull_meV_per_atom": 52, "cohesive_energy_eV_per_atom": 4.49, "band_gap_eV": 0.0, "states_at_fermi_level_per_eV_per_atom": 0.39, "unenhanced_sommerfeld_coefficient_mJ_per_K2_per_mol_of_atoms": 0.92, "density_g_per_cm3": 5.56, "volume_Å3_per_atom": 27.54, "magnetic_order": "ferrimagnetic", "kind_of_order_is_decided_in_this_method": true, "net_moment_μB_per_formula_unit": 2.12, "formation_energy_with_spin_orbit_eV_per_atom": -0.494, "band_gap_with_spin_orbit_eV": 0.0, "states_at_fermi_level_with_spin_orbit_per_eV_per_atom": 0.39, "dimensions_of_bonding": 3, "is_polar": true, "nearest_neighbours_Å": {"Y–Co": 2.72, "Y–Sn": 3.18}, "neighbours": {"Y1 and Y4": "1 Co at 3.03 to 3.26 Å, 4 Sn at 3.24 to 3.37 Å and 6 Y at 3.50 to 3.68 Å", "Y2": "4 Sn at 3.28 Å and 6 Y (2 at 3.49 and 4 at 3.62 Å)", "Y3": "2 Co at 2.72 and 2.92 Å, 2 Sn at 3.18 Å and 8 Y at 3.49 to 3.68 Å", "Y5": "1 Co at 3.13 Å, 4 Sn (2 at 3.24 and 2 at 3.30 Å) and 6 Y (2 at 3.60, 2 at 3.63 and 2 at 3.69 Å)", "Y6": "2 Co at 2.97 and 2.99 Å, 2 Sn at 3.19 and 3.21 Å and 9 Y at 3.37 to 3.84 Å", "Co1": "9 Y at 2.92 to 3.26 Å", "Co2": "8 Y (2 at 2.72, 4 at 2.97 and 2 at 3.13 Å)", "Sn": "9 Y at 3.18 to 3.37 Å"}, "lowest_mixture_of_other_formulas": [{"formula": "Y5Sn3", "space_group": "P6_3/mcm", "share_of_atoms": 0.533, "formation_energy_eV_per_atom": -0.866, "structure_is_from": "the Materials Project"}, {"formula": "Y12Co5Sn", "space_group": "Immm", "share_of_atoms": 0.4, "formation_energy_eV_per_atom": -0.206, "structure_is_by_analogy": true}, {"formula": "Y", "share_of_atoms": 0.067}], "energy_above_that_mixture_meV_per_atom": 52}, "structure": {"cell": {"a": 8.45, "b": 14.17, "c": 8.281}, "sites": [["Y", "2a", 0, 0, 0], ["Y", "2b", 0, 0.5, 0.4481], ["Y", "4c", 0.2346, 0, 0.6258], ["Y", "4d", 0, 0.2003, 0.5607], ["Y", "4d", 0, 0.2992, 0.0984], ["Y", "8e", 0.227, 0.3812, 0.7579], ["Co", "2a", 0, 0, 0.3662], ["Co", "2b", 0, 0.5, 0.9402], ["Sn", "8e", 0.2407, 0.1679, 0.8804]], "relaxed_in": "r²SCAN", "before_relaxation": {"source": "a calculated one from the Alexandria database", "space_group": "P-62m", "cell": {"a": 8.433, "c": 3.978}, "sites": [["Y", "3f", 0.401, 0, 0], ["Y", "3g", 0.7653, 0, 0.5], ["Co", "1a", 0, 0, 0], ["Sn", "2d", "1/3", "2/3", 0.5]]}}, "notes_on_the_results": {"notes": ["The crystal's relaxation began in space group P-62m with 9 atoms in the primitive cell, and didn't keep that symmetry.", "A non-collinear magnetic order, of which none was calculated, is likely to be lower.", "Against the structure on which the magnetic orders were first compared, the lowest one's relaxation shifts atoms by up to 0.48 Å."]}, "run_times": {"relaxation_and_ground_state": ["The learned potential PET-OMat, first guess at the structure, which DFT may not use (9 atoms): 8 s on 4 vCPUs (AMD EPYC).", "r²SCAN single point, 10 runs (9 atoms): from 9 s (250 k-points, light settings) to 75 s (432 k-points, spin-polarised) on 4 vCPUs (AMD EPYC), summing to 6.2 min.", "r²SCAN single point, 9 runs (spin-polarised): from 31 s (18 atoms, 5×5×5 k-mesh, light settings) to 5.3 min (36 atoms, 120 k-points, light settings) on 16 vCPUs (AMD EPYC), summing to 14 min.", "r²SCAN relaxation, 3 runs (spin-polarised): from 43 s (9 atoms, 250 k-points, 8 steps) to 2.7 min (18 atoms, 75 k-points, 11 steps) on 16 vCPUs (AMD EPYC), summing to 4.3 min.", "r²SCAN single point (18 atoms, 180 k-points, spin-polarised, light settings): 7.8 min on 16 vCPUs (AMD EPYC).", "r²SCAN single point with band energies (18 atoms, 216 k-points, bands at 95 k-points, spin-polarised): 2.0 min on 16 vCPUs (AMD EPYC).", "r²SCAN single point with density of states (18 atoms, 48 k-points, 384-point k-mesh for the density of states, spin-polarised): 53 s on 16 vCPUs (AMD EPYC).", "r²SCAN+SOC single point with density of states (18 atoms, 48 k-points, 384-point k-mesh for the density of states): 2.5 min on 16 vCPUs (AMD EPYC).", "Together these used 8.8 vCPU-hours."]}}